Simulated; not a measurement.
{"material": "amorphous Si₆₀H₄₀ at 2.170 g/cm³", "nominal_atomic_percent": {"H": 40.0, "Si": 60.0}, "how_its_cells_were_made": "Learned potentials (NEPs) cooled 6 melts of about 140 atoms (starting temperature 1800 to 2000 K) at 62 to 280 K/ps, at the stated density. Of several coolings of each, the amorphous one of lowest energy was annealed by the learned potential PET-MAD. The amorphous ones were 6 from NEP89. VASP, in r²SCAN+rVV10 without spin, then relaxed each glass's atoms at 0 K. Springs hindered gas molecules from forming while it was hot. The density is an input. So fast a quench leaves far more dangling bonds than a real film has, and the composition may really crystallise or unmix.", "cell": "Number 1 of 6. One cell's values scatter about the glass's.", "atoms_in_the_cell": {"H": 56, "Si": 84}, "structure": {"method": "A learned potential's quench, last relaxed in r²SCAN+rVV10 by our DFT code.", "cubic_cell_side_angstrom": 12.273, "positions_angstrom": {"H": [[2.95, 1.74, 0.34], [3.37, 0.85, 5.53], [8.95, 9.09, 11.77], [10.3, 9.65, 6.78], [4.83, 10.62, 1.1], [8.94, 0.91, 10.01], [7.05, 6.42, 9.29], [10.81, 10.77, 5.49], [10.39, 2.65, 10.52], [4.02, 5.17, 8.22], [6.67, 8.83, 8.36], [8.15, 8.64, 1.56], [8.45, 4.88, 10.36], [4.82, 8.11, 9.87], [4.03, 1.97, 10.42], [4.11, 0.27, 1.34], [7.8, 10.55, 6.61], [5.21, 6.28, 6.94], [3.31, 7.23, 8.2], [10.3, 5.77, 11.41], [6.86, 8.21, 11.2], [6.78, 7.5, 3.24], [1.87, 8.41, 6.92], [0.32, 10.61, 0.39], [5.06, 8.65, 7.55], [10.26, 7.64, 0.62], [10.69, 10.24, 8.78], [8.95, 10.81, 4.8], [0.13, 12.05, 2.22], [7.78, 0.14, 8.12], [11.34, 0.11, 8.91], [7.9, 1.84, 11.96], [8.2, 10.6, 9.0], [10.84, 9.93, 11.52], [6.06, 9.49, 2.21], [3.52, 7.44, 6.21], [5.24, 6.97, 11.54], [5.92, 10.71, 8.23], [5.94, 4.07, 7.36], [2.64, 7.43, 12.07], [9.59, 11.37, 10.19], [6.4, 5.25, 10.93], [5.21, 6.75, 4.67], [3.07, 12.22, 11.11], [2.29, 11.81, 1.28], [12.07, 8.99, 3.85], [5.27, 10.45, 6.26], [9.13, 3.31, 12.22], [6.67, 10.4, 11.57], [1.8, 6.35, 7.69], [11.73, 8.18, 9.42], [3.49, 9.94, 11.56], [6.63, 7.87, 6.04], [1.45, 9.57, 11.22], [2.04, 7.86, 9.81], [2.71, 10.89, 7.45]], "Si": [[2.62, 7.33, 3.29], [6.48, 2.53, 9.25], [3.96, 6.08, 1.85], [0.83, 2.21, 10.45], [10.39, 4.84, 5.99], [1.13, 0.47, 1.34], [1.75, 2.29, 2.79], [6.81, 4.97, 4.62], [1.24, 4.15, 1.58], [0.65, 9.23, 6.69], [11.58, 11.32, 4.32], [7.88, 5.81, 8.21], [0.16, 0.18, 11.35], [5.36, 0.64, 0.64], [6.92, 3.78, 1.58], [6.12, 0.92, 5.8], [5.22, 2.97, 0.33], [9.96, 1.51, 2.17], [0.47, 4.5, 5.56], [9.04, 2.98, 6.33], [6.59, 10.35, 3.3], [10.49, 3.15, 9.13], [9.89, 0.88, 6.25], [5.05, 11.59, 9.06], [1.17, 1.03, 6.65], [2.88, 1.41, 11.18], [0.09, 5.94, 11.15], [8.75, 9.7, 3.8], [10.92, 1.22, 4.22], [1.01, 5.09, 7.73], [7.25, 2.75, 4.99], [4.3, 0.68, 4.35], [2.09, 3.49, 8.97], [4.16, 7.76, 4.91], [3.05, 10.97, 4.03], [3.06, 10.49, 8.85], [1.28, 11.18, 5.54], [3.1, 3.89, 5.54], [5.16, 7.6, 0.61], [10.35, 11.34, 11.44], [8.3, 3.56, 8.38], [5.29, 4.59, 2.97], [11.45, 1.24, 7.95], [8.85, 5.98, 11.26], [4.07, 8.42, 8.62], [9.39, 7.79, 4.85], [10.04, 5.05, 2.28], [9.45, 8.46, 7.06], [7.09, 0.01, 2.07], [7.64, 1.13, 10.67], [4.66, 4.71, 6.95], [7.93, 12.02, 6.68], [8.06, 9.14, 8.74], [8.29, 8.18, 10.81], [7.13, 7.58, 1.79], [3.07, 2.27, 7.3], [3.26, 4.34, 0.5], [1.19, 10.62, 10.21], [3.33, 4.8, 10.47], [9.05, 5.55, 4.28], [0.55, 2.32, 4.79], [8.16, 5.66, 1.12], [4.94, 9.93, 4.91], [11.73, 8.11, 5.01], [11.48, 5.32, 9.12], [7.83, 2.09, 2.86], [2.29, 9.44, 2.35], [6.15, 11.71, 11.09], [0.75, 6.39, 4.28], [6.68, 6.42, 6.38], [10.53, 10.33, 2.47], [11.98, 9.52, 8.81], [5.09, 1.3, 7.86], [12.16, 5.94, 2.23], [9.29, 11.81, 1.18], [2.22, 6.77, 10.79], [3.89, 2.82, 3.61], [10.05, 6.38, 7.74], [5.52, 4.1, 10.61], [10.34, 3.28, 0.82], [0.04, 3.74, 12.0], [0.16, 9.51, 1.37], [3.93, 9.55, 0.65], [11.74, 7.47, 0.54]]}}, "density": {"method": "It's an input.", "g_per_cm3": 2.17}, "pressure": {"method": "The static pressure at that density, in r²SCAN+rVV10 by our DFT code.", "known_error": "It was within 1.5 GPa of VASP's in 19 films. It depends on the quench, and isn't a prediction of a deposited film's stress.", "gpa": 7.3}, "thermal_conductivity": {"method": "Calculated by the harmonic theory of Allen and Feldman, in r²SCAN+rVV10 without spin, by our plane-wave PAW DFT code. That relaxed the cell's atoms again at its volume, to 0.003 eV/Å, and found its force constants by perturbation theory, at 500 eV and the k-point (¼, ¼, ¼). They were interpolated to 4×4×4 wavevectors, with the long-ranged forces of the Born charges. A mode's diffusivity sums its couplings to the others by the heat flux, and we gave that sum's delta function a Gaussian's standard deviation of 1.1 meV, which is four spacings of the lower half of the modes. The modes have Bose–Einstein statistics, and the structure is frozen at every temperature. Anharmonicity, the long free paths of sound waves, any electrons' heat and a film's interfaces are left out.", "known_error": "It failed its check, and can read far too low. For 17 films of silicon nitride, silicon and carbon at room temperature, it gave a median 0.7 of the measured value, and 0.4 to 1.0 for eight in ten. It told them apart no better than one constant does. Hydrogenated silicon came out at a third of the measured value, and a bulk diamond-like carbon at under a tenth. Three carbon films read 0.8 to 1.5 at room temperature, and 0.4 to 0.9 at 100 K.", "at_300_k_w_per_m_k": 0.599, "along_x_y_and_z_at_300_k_w_per_m_k": [0.681, 0.546, 0.571], "by_temperature_w_per_m_k": {"100 K": 0.361, "150 K": 0.462, "200 K": 0.527, "250 K": 0.57, "300 K": 0.599, "400 K": 0.635, "500 K": 0.654, "600 K": 0.665}}, "dielectric_response": {"method": "Perturbation theory in r²SCAN+rVV10 by our DFT code, on a shifted 2×2×2 mesh, with the ions' part from the harmonic modes at Γ. One soft mode can dominate that part in a cell.", "known_error": "These weren't checked against measurements, and defect levels in a quenched cell's gap can inflate them. In 16 cells the electronic constant was a median 7% above that of a method in VASP, and the static one 11%.", "electronic_dielectric_constant": 11.3, "static_dielectric_constant": 13.4, "mean_born_charges_e": {"H": -0.64, "Si": 0.43}}, "run_times": ["r²SCAN+rVV10 relaxation, perturbation theory with a field and Allen–Feldman sums in our DFT code (140 atoms): 1,845 s on 16 vCPUs (AMD EPYC)."]}